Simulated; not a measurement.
{"formula": "OsP2", "space_group": "Pnnm", "property": "relaxed structure and ground state", "method": {"name": "vdW-DF-cx", "program": "VASP 6.6.1", "in_general": "The crystal is relaxed with density functional theory in VASP, a plane-wave PAW code, using vdW-DF-cx, a nonlocal van der Waals functional, with spin. DFT starts from a learned potential's guess (PET-MAD or PET-OMat) where that lies near the starting structure, and from the starting structure too where the guess goes far. A few collinear magnetic orders are tried wherever a moment survives, and the relaxation keeps the starting symmetry unless such an order lowers it. All this is at 0 K, for perfectly ordered crystals, without zero-point energy, spin–orbit coupling or a Hubbard U. VASP gives the energies, forces and stresses, and our own optimiser moves the atoms and the cell, with the stress corrected for the finite cutoff."}, "values": {"volume_Å3_per_atom": 14.7, "density_g_per_cm3": 9.5, "formation_energy_eV_per_atom": -0.56, "band_gap_eV": 0.78, "least_direct_gap_eV": 1.1, "magnetic_order": "none"}, "structure": {"cell": {"a": 5.108, "b": 5.908, "c": 2.923}, "sites": [["Os", "2a", 0, 0, 0], ["P", "4g", 0.1625, 0.3716, 0]], "relaxed_in": "vdW-DF-cx", "starting_structure": "a measured one from the Crystallography Open Database", "before_relaxation": {"space_group": "Pnnm", "cell": {"a": 5.101, "b": 5.902, "c": 2.918}, "sites": [["Os", "2a", 0, 0, 0], ["P", "4g", 0.1634, 0.3723, 0]]}}, "measured": ["Measured at an unlisted temperature: a = 5.101 Å, b = 5.902 Å and c = 2.918 Å (Acta Chemica Scandinavica A 31, 253, 1977; COD 9009916). The relaxed volume is 0.4% larger. In the measured cell, the relaxed fractional coordinates put every atom within 0.01 Å of its measured place."], "notes_on_the_results": {"notes": ["Relaxed OsP₂: space group Pnnm, 6 atoms in the primitive cell, 14.70 Å³ per atom, 9.50 g/cm³", "Neighbours: Os has 6 P (2 at 2.35 and 4 at 2.38 Å) and 2 Os at 2.92 Å [OsP₆ octahedron, angles 76 to 104°]. P has 1 P at 2.25 Å and 3 Os (1 at 2.35 and 2 at 2.38 Å).", "Formation energy: −0.560 eV per atom, from hcp Os (space group P6_3/mmc) and black P (space group Cmce; measured enthalpies start from red P or else from white P, which lies higher).", "Magnetism: no moments survive from a start with parallel spins.", "Band gap (vdW-DF-cx): 0.78 eV, indirect, from a point near k = (0, 0.37, 0.19) to a point near k = (0, 0, 0.17). The least direct gap is 1.10 eV, at a point near k = (0, 0.25, 0.2). Here k is in the reciprocal axes of the conventional cell."]}, "run_times": {"this_calculation": ["The learned potential PET-MAD, first guess at the structure, which DFT may not use (6 atoms): 11 s on 4 vCPUs (AMD EPYC).", "VASP, vdW-DF-cx single point, 2 runs (6 atoms): 21 s (54 k-points, spin-polarised, light settings) and 33 s (224 k-points) on 16 vCPUs (AMD EPYC).", "The learned potential PET-OMat, finite-difference Hessian to precondition DFT's relaxation (6 atoms): 12 s on 4 vCPUs (AMD EPYC).", "VASP, vdW-DF-cx relaxation (6 atoms, 54 k-points, 5 steps): 68 s on 16 vCPUs (AMD EPYC).", "VASP, vdW-DF-cx single point with band energies (6 atoms, 224 k-points, bands at 337 k-points): 58 s on 16 vCPUs (AMD EPYC).", "Together these used 50 vCPU-minutes."]}}